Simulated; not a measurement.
{"formula": "La5Co2Te", "space_group": "I4/mcm", "property": "magnetocrystalline anisotropy and orbital moments", "method": {"name": "r²SCAN with spin–orbit coupling, in the projected form, by second variation, summed by tetrahedra, without the spins' canting", "program": "dft", "known_error": "On 20 ferromagnetic metals in our tests, given their measured structures and orders, it had the measured easy direction for 16 and the anisotropy constant within a factor of two for 10, but another order can reverse its sign. r²SCAN has no unique form for spins that can tilt. On 60 random magnets with small cells, in the DFT code but with smearing, older PAW data and coarser k-meshes, the spin–orbit part in its multicollinear form, which we trust less, differed from the projected form's by a median of 21%, and had the other sign for 6."}, "notes": ["These values belong to the calculated collinear order, which may well not be the real one, and another order would have others.", "The anisotropy is for 0 K, and includes the dipolar energy. We haven't tested the orbital moments against measurements.", "An element's sites are numbered as they come in the structure.", "The remaining notes are on the crystal's structure and ground state.", "r²SCAN can give a metal moments that are too large, or that the real one lacks, and can choose the wrong order."], "caution": "The crystal's structure or ground state is in some doubt; see the notes after the results.", "values": {"anisotropy_constant_MJ_per_m3": 0.42, "anisotropy_energy_meV_per_magnetic_atom": 0.3, "easy_axis": "c", "direction_is_clear_of_the_k_point_error": true, "orbital_moments_μB": {"spins along c": {"La1": -0.025, "La2": -0.005, "Co": 0.049}, "spins along a": {"La1": -0.014, "La2": -0.008, "Co": 0.04}}}, "structure": {"cell": {"a": 8.001, "c": 14.042}, "sites": [["La", "4c", 0, 0, 0], ["La", "16l", 0.1499, 0.6499, 0.1321], ["Co", "8h", 0.3313, 0.8313, 0], ["Te", "4a", 0, 0, 0.25]], "relaxed_in": "r²SCAN", "starting_structure": "a calculated one from the Alexandria database"}, "ground_state": {"method": "r²SCAN", "program": "dft", "energy_above_hull_meV_per_atom": 98, "magnetic_order": "ferrimagnetic", "kind_of_order_is_decided_in_this_method": false}, "notes_on_the_results": {"notes": ["Spin–orbit coupling is added to the collinear state by second variation. In r²SCAN the spin moments within atomic spheres are La1 −0.25, La2 −0.07, Co 0.83 μB.", "The easy axis is c. Spins at right angles to it, along a, cost 0.296 meV per magnetic atom more, so K = 0.42 MJ/m³, to within about 0.02 from the k-points and how they are summed.", "In meV per magnetic atom, the energy along a less that along c is made of +0.268 from spin–orbit coupling in second variation with smearing, +0.026 from removing the smearing and +0.002 from the dipolar fields between the atoms (without a sample's shape). Half the change in each element's spin–orbit energy is La +0.221, Co +0.014, Te +0.017. That splits what two elements cause together equally between them, and would add up to the first part if second order were exact.", "Orbital moments are means over a site's atoms, projected on orthogonalised (Löwdin) atomic orbitals, in second variation, and positive where parallel to the atom's spin.", "The dipolar part is summed over the spin density of the run without spin–orbit coupling. It leaves out each atom's field on itself, taking an atom to be all the points that lie nearest to it. With touching spheres as the atoms, it would be +0.001 meV per magnetic atom, in place of +0.002.", "In its projected form, r²SCAN sees the spin density only along the direction that is being tested, so a tilt of the spins away from that direction has no exchange field. Symmetry lets the spins cant when they lie along some of these directions. The projected form leaves out the energy of that canting, which can exceed the whole anisotropy, and reverse its sign.", "The finest k-mesh has 1,000 points. The directions' energies are summed on it by tetrahedra, which have no smearing but converge more slowly with the k-mesh. The density, the spin and orbital moments and the elements' shares have a Gaussian smearing of 0.1 eV. The PAW data and the cutoff, of 561 eV, are the defaults of the DFT code.", "The remaining notes are on the crystal's structure and ground state.", "The magnetic order is undecided, since the lowest states are too close to rank with confidence."]}, "run_times": {"this_property": ["r²SCAN single point (16 atoms, 5×5×5 k-mesh, spin-polarised): 37 s on 8 vCPUs (Intel Xeon).", "NumPy and SciPy, dipolar sum over the spin density: 9 s on 8 vCPUs (Intel Xeon).", "r²SCAN single point with force-theorem magnetic anisotropy, continued from the converged state (16 atoms, 5×5×5 k-mesh, 10×10×10 k-mesh for the non-self-consistent bands, spin-polarised): 4.7 min on 8 vCPUs (Intel Xeon).", "Together these used 43 vCPU-minutes."]}}